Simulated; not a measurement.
{"formula": "Be2SeS", "space_group": "I-42d", "property": "orbital make-up of the electronic states", "method": {"name": "r²SCAN, with Löwdin's projections of the states", "program": "our DFT code", "known_error": "In our tests on 61 crystals, our DFT code and VASP agreed within 0.05 eV on a centre and 1 point on a share nine times in ten, but another choice of orbitals often changes a share by 10 to 60% of itself, and typically moves a centre by 0.1 eV, or by 0.3 for an early metal's d and 0.7 for a metal's p."}, "notes": ["Our DFT code projects the states on free atoms' orbitals, made orthogonal by Löwdin's method, and our own script averages over energy, so counts and shares are approximate.", "A shell's centre is the mean energy of the middle 80% of its filled states, over all its element's atoms, and its marks are the means around their 10% and 90% points. Its count includes its share of the bonds, so a formally empty shell has one too.", "Energies are from the valence-band top, and states are counted down to −17 eV. A shell may have gaps between its marks, so its centre is a mean and needn't be a level. Weight in a distant band can pull a mark far out, and the centre too.", "The shares of the highest filled and the lowest empty state are means over any states that are degenerate with them. Those within 0.3 eV can differ, since a flatter band nearby can outweigh that state.", "These states are calculated without spin–orbit coupling, which would split Se 4p.", "The remaining notes are on the crystal's structure and ground state.", "The gap in r²SCAN is typically 20 to 30% too narrow, by our tests."], "caution": "Some of these results are doubtful; see the notes after them.", "structure": {"cell": {"a": 5.015, "c": 10.023}, "sites": [["Be", "8d", 0.268, 0.25, 0.125], ["Se", "4a", 0, 0, 0], ["S", "4b", 0, 0, 0.5]], "relaxed_in": "r²SCAN", "starting_structure": "a calculated one from the Alexandria database"}, "values": {"filled_shells": {"Se 4p": {"electrons_per_atom": 4.3, "centre_eV": -2.46, "lower_mark_eV": -4.9, "upper_mark_eV": -0.8}, "S 3p": {"electrons_per_atom": 4.5, "centre_eV": -3.17, "lower_mark_eV": -5.1, "upper_mark_eV": -1.2}}, "shares_within_0.3_eV_of_the_valence_band_top_percent": {"Se 4p": 52, "S 3p": 37, "the rest": 11}, "shares_within_0.3_eV_of_the_conduction_band_bottom_percent": {"Se 4p": 1, "S 3p": 1, "the rest": 99}, "shares_of_the_highest_filled_state_percent": {"Se 4p": 53, "S 3p": 37, "the rest": 10}, "shares_of_the_lowest_empty_state_percent": {"the rest": 100}}, "ground_state": {"method": "r²SCAN", "program": "our DFT code", "energy_above_hull_meV_per_atom": 10, "magnetic_order": "none"}, "notes_on_the_results": {"notes": ["The rest of the states lies in shells that aren't named, such as most elements' outer s, or in no orbital, as between the atoms. At the conduction-band bottom it is so large that the named shells are a poor description."]}, "run_times": {"this_property": ["Our DFT code, r²SCAN single point with density of states (8 atoms, 6×6×6 k-mesh, 13×13×13 k-mesh for the density of states): 5 s on 16 vCPUs (AMD EPYC)."]}}